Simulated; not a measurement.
{"formula": "CaIn2O4", "space_group": "Fd-3m", "property": "point defect", "of": {"defect": "Mg on In's site"}, "method": {"name": "r²SCAN supercell at one k-point, searched from several starting structures in PBEsol, relaxed in VASP, given its energies by single points in our DFT code, corrected for its size, and set against HSE06's band edges", "program": "VASP 6.6.1 for the supercells' structures, with our DFT code for their energies, our DFT code for the band edges and the permittivity, and pydefect 0.10.1 for the correction", "known_error": "Twenty-four acceptors' levels were 0.26 eV from measured ones on average, and mostly too deep, and localised holes were up to 0.8 eV too deep; formation energies were 0.5 eV off for Schottky and Frenkel pairs, nearly all in halides, and a like calculation of neutral oxygen vacancies was 0.8 eV off. All those tests but the oxygen vacancies' had VASP's energies for the supercells, and not our DFT code's. The cells weren't relaxed again in our DFT code, which would usually change the energies only slightly. A capture's relaxation and emission peak are more sensitive to that."}, "notes": ["The remaining notes are on the crystal's structure and ground state.", "The gap in r²SCAN is typically 20 to 30% too narrow, by our tests."], "caution": "Some of these results are doubtful; see the notes after them.", "structure": {"origin_choice": 2, "cell": {"a": 9.28}, "sites": [["Ca", "8a", 0.125, 0.125, 0.125], ["In", "16d", 0.5, 0.5, 0.5], ["O", "32e", 0.264, 0.264, 0.264]], "relaxed_in": "r²SCAN", "starting_structure": "a calculated one from the Materials Project"}, "values": {"host_band_gap_eV": 3.56, "stable_charges": [0, -1], "further_charges_may_be_stable": true, "transition_levels": [{"charges": "0/-1", "above_valence_band_eV": 1.17, "below_conduction_band_eV": 2.39, "kind": "hole localised at the defect"}], "formation_energy_with_fermi_level_at_valence_band_top_eV": {"+1": null, "0": 2.06, "-1": 3.23}, "formation_energy_with_fermi_level_in_mid_gap_eV": 1.45, "growth_for_these_energies": {"favours_the_defect": "most", "chemical_potentials_from_elements_at_0_K_eV": {"Mg": -4.85, "In": -3.0}, "in_equilibrium_with": ["O₂ gas at 1000 K and 1 bar", "solid CaO from the Materials Project", "solid MgO from the Materials Project"]}, "unpaired_electrons": {"0": 1, "-1": 0}, "capture_of_a_carrier": {"charge_before": 0, "captures": "electron", "zero_phonon_line_eV": 2.39, "relaxation_energy_eV": 1.0, "mean_phonon_energy_meV": 53, "huang_rhys_factor": 18.7, "classical_barrier_to_nonradiative_capture_eV": 0.49, "emission_peak_if_radiative_eV": 1.4, "emission_width_at_300_K_eV": 0.62}}, "ground_state": {"method": "r²SCAN", "program": "our DFT code", "energy_above_hull_meV_per_atom": 16, "magnetic_order": "none"}, "notes_on_the_results": {"notes": ["Charges from +3 to −1 were calculated, in a supercell of 84 atoms whose images lie 11.4 Å apart. There, at one mean-value k-point, away from Γ, VASP relaxed 19 defect structures with PBEsol, and then, with r²SCAN, the best at each charge that the defect held. A relaxation stops, often at its first step in the second functional, once it is predicted to gain under 4 meV more in the first or 8 meV in the second, and that gain is counted. One that runs out of steps may have up to 50 meV left. The size correction (after Kumagai and Oba) uses a static permittivity of 9.3.", "Aligned by the mean electrostatic potential, HSE06's valence-band top lies 0.69 eV below r²SCAN's, and its conduction-band bottom 0.23 eV above r²SCAN's, whose gap is 2.64 eV with the supercell's settings. Unless it is said below, a deep level stays put while those edges move, so its depth changes by that edge's shift.", "The formation energies and levels are from single points in our DFT code with r²SCAN, at the same k-point, on the structures that VASP relaxed: the perfect cell's and the defect's at charges of +2, +1, 0 and −1, and also as the trapped hole distorts it. The elements' energies are our DFT code's too, as the chemical potentials are. The structures, the spins, the orbitals that decide which states count and the relaxation that follows a capture are VASP's. So are r²SCAN's own gap and band edges above, and the energy by which the perfect crystal traps a carrier, which therefore compares only roughly with the energies here. Any other structure's energy is VASP's, plus the two codes' difference at the nearest of those charges.", "At the level (0/−1) the hole is localised on a pair of O that were 2.86 Å apart. Its energy is taken from the orbital that it empties, in the distorted cell with that orbital filled, since r²SCAN would spread it out, and moves with the valence-band top from r²SCAN to HSE06. It isn't known whether the defect can turn positive, since no starting structure put a second hole into the first one's distortion.", "At a charge of −1, it has 6 O at 2.15 Å, where In had 6 O at 2.20 Å. At a charge of 0 the defect has the localised hole. It is shared by two O, which close from 2.86 to 2.56 Å and hold 44% and 42% of its orbital.", "At a charge of +1 it or the atoms near it can rearrange, but the best such structure that was found didn't come out stable: it has 6 O at 1.99 to 2.19 Å, where In had 6 O at 2.20 Å, and lies 0.3 Å off the site, and 2 O atoms have moved 0.7 Å towards the defect's site, and two O have formed a bond of 1.55 Å.", "At a charge of 0 the defect can capture an electron from the conduction-band bottom, which frees 2.39 eV. The atoms then move, by 2.6 amu^½ Å in mass-weighted distance, and give 1.00 eV to phonons, so the emission peaks at 1.40 eV. Of that relaxation, 0.27 eV is the correction for the cell's size, mostly for the ions' polarisation beyond it. The motion and its forces are only those within the cell. By the forces that set off that motion, the phonons' mean energy is 53 meV, and so the Huang–Rhys factor is 19. That makes the band 0.54 eV wide at half its height in the cold, and 0.62 eV at 300 K. The two states' parabolas cross 0.49 eV up, which is the classical barrier to capture without light. Any error in HSE06's gap passes into these energies. Stiff modes rule the phonons' mean energy, so the Huang–Rhys factor is a lower bound. In our tests in GaN, this method's emission peaks were 0.15 to 0.9 eV too low.", "By this method a hole also traps itself in the perfect crystal, by 0.28 eV, so no more than the rest of its depth binds it to the defect.", "O₂ is taken as no richer than at 1000 K and 1 bar, and all else is at 0 K. With the Fermi level less than 0.33 eV below the conduction-band bottom its energy is below zero, so it would form until it had pushed the Fermi level back.", "Only the nearest neighbours are listed, so longer bonds may be left out. HSE06 often makes so wide a gap too narrow, by a few tenths of an eV or, in the widest, by over 2 eV, so levels may lie further from one edge or both than is given, and one just inside the true gap may be missed. The edges' error also passes into the formation energies of charged states, and of those with a shallow or localised carrier.", "With two or more holes, this defect may have a lower structure than the search found, since two O atoms can then bond, and not every pair was tried. So the values that this is likeliest to change aren't given, and the others are for the structures that were found.", "The remaining notes are on the crystal's structure and ground state.", "The crystal lies 16 meV per atom above another structure of this formula, one built by analogy with a form of SrIn₂O₄, in space group Pnma."]}, "run_times": {"this_property": ["Our DFT code, r²SCAN single point, 7 runs: from 6 s (14 atoms, 4×4×4 k-mesh) to 75 s (84 atoms, 1 k-point, spin-polarised) on 4 vCPUs (Intel Xeon), summing to 5.5 min.", "Our DFT code, HSE06 single point with band energies (14 atoms, 4×4×4 k-mesh, bands at 1 k-point): 21 s on 16 vCPUs (Intel Xeon).", "Our DFT code, r²SCAN single point with band energies, 2 runs (14 atoms, 5×5×5 k-mesh): 4 s (bands at 4 k-points) and 13 s (bands at 16 k-points) on 4 vCPUs (Intel Xeon).", "Our DFT code, r²SCAN DFPT Γ-point phonons, permittivity and Born charges with their ground state (14 atoms, 4×4×4 k-mesh, further k-points of its own for the field's response): 55 s on 4 vCPUs (Intel Xeon 6975P-C).", "pydefect, finite-size charge corrections, 28 runs: 2 to 4 s each on 4 vCPUs (AMD EPYC), summing to 87 s.", "Its runs, timed or not, include those on the perfect crystal, and any on an element, but not those behind its hull of competing phases."]}}